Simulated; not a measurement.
{"formula": "BeSnAsP", "space_group": "I2_12_12_1", "property": "point defect", "of": {"defect": "Sn on Be's site"}, "method": {"name": "r²SCAN supercell at one k-point, searched from several starting structures in PBEsol, corrected for its size, and set against HSE06's band edges", "program": "VASP 6.6.1, with our DFT code for the band edges and the permittivity, and pydefect 0.10.1 for the correction"}, "notes": ["Charges from +2 to 0 were calculated, in a supercell of 48 atoms whose images lie 10.3 Å apart. There, at one mean-value k-point, away from Γ, VASP relaxed eleven defect structures with PBEsol, and then, with r²SCAN, the best at each charge that the defect held. A relaxation stops, often at its first step in the second functional, once it is predicted to gain under 4 meV more in the first or 8 meV in the second, and that gain is counted. One that runs out of steps may have up to 50 meV left. The size correction (after Kumagai and Oba) uses a static permittivity of 12.4 to 12.6 by axis.", "Only the nearest neighbours are listed, so longer bonds may be left out."], "caution": "Some of these results are doubtful; see the notes after them.", "structure": {"cell": {"a": 5.509, "b": 5.508, "c": 11.087}, "sites": [["Be", "4c", 0, 0.25, 0.1321], ["Sn", "4c", 0, 0.25, 0.6268], ["As", "4b", 0.25, 0.443, 0], ["P", "4a", 0.2026, 0, 0.25]], "relaxed_in": "r²SCAN", "starting_structure": "a calculated one from the Open Quantum Materials Database"}, "values": {"host_band_gap_eV": 1.38, "stable_charges": [2, 0], "further_charges_may_be_stable": true, "transition_levels": [{"charges": "+2/0", "above_valence_band_eV": 1.17, "below_conduction_band_eV": 0.2}], "formation_energy_with_fermi_level_at_valence_band_top_eV": {"+2": 0.01, "0": 2.36}, "formation_energy_with_fermi_level_in_mid_gap_eV": 1.39, "growth_for_these_energies": {"favours_the_defect": "most", "chemical_potentials_from_elements_at_0_K_eV": {"Sn": 0.0, "Be": -0.7}, "in_equilibrium_with": ["the phases into which the crystal would decompose, in its place", "solid BeSnAs₂ from the Materials Project", "solid SnAs (structure by analogy)"]}, "opposite_growth": {"chemical_potentials_from_elements_at_0_K_eV": {"Sn": 0.0, "Be": -0.23}, "in_equilibrium_with": ["the phases into which the crystal would decompose, in its place", "elemental Sn", "solid BeP₂ from the Materials Project", "solid Be₃P₂ (structure by analogy)"], "adds_to_formation_energy_eV": 0.47}}, "ground_state": {"method": "r²SCAN", "program": "our DFT code", "energy_above_hull_meV_per_atom": 8, "magnetic_order": "none"}, "notes_on_the_results": {"notes": ["Aligned by the mean electrostatic potential, HSE06's valence-band top lies 0.23 eV below r²SCAN's, and its conduction-band bottom 0.15 eV above r²SCAN's, whose gap is 0.99 eV with the supercell's settings. These values leave out spin–orbit coupling, which narrows the ground state's gap by 0.04 eV. Unless it is said below, a deep level stays put while those edges move, so its depth changes by that edge's shift.", "The level (+2/0) takes more than one electron at once, but there the charge +1 lies 0.08 eV higher by a hydrogen-like estimate, so near that a negative U isn't shown.", "At a charge of +2, it has 2 P at 2.49 Å and 2 As at 2.55 Å, where Be had 2 P at 2.20 Å and 2 As at 2.27 Å. At a charge of 0, it has 2 P at 2.52 to 2.55 Å and 2 As at 2.64 to 2.94 Å, where Be had 2 P at 2.20 Å and 2 As at 2.27 Å, and lies 0.8 Å off the site.", "These energies put the crystal 8 meV per atom above its competing phases of other formulas, which is within the functional's error, so it is taken as level with them, which narrows the chemical potentials' range or fixes them.", "No run was made at a negative charge, since the search stops where PBEsol shows no level of the defect's own for more electrons, so such a state isn't ruled out.", "The remaining notes are on the crystal's structure and ground state.", "At its size, the gap in r²SCAN is typically 20 to 40% too narrow, by our tests, and can be under half the real one."], "on_the_method": {"known_error": "This sort of defect wasn't checked systematically, but donors' levels deeper than 0.1 eV were 0.4 eV from measured ones on average, and anion vacancies' 0.6 eV; formation energies were 0.5 eV off for Schottky and Frenkel pairs, nearly all in halides, and a like calculation of neutral oxygen vacancies was 0.8 eV off."}}, "run_times": {"this_property": ["Our DFT code, r²SCAN single point (8 atoms, 48 k-points): 8 s on 4 vCPUs (AMD EPYC).", "Our DFT code, HSE06 single point with band energies (8 atoms, 5×5×5 k-mesh, bands at 4 k-points): 99 s on 16 vCPUs (AMD EPYC).", "Our DFT code, r²SCAN single point with band energies (8 atoms, 128 k-points, bands at 4 k-points): 10 s on 4 vCPUs (AMD EPYC).", "Our DFT code, r²SCAN DFPT Γ-point phonons, permittivity and Born charges with their ground state (8 atoms, 128 k-points, 432-point k-mesh for the density and further k-points of its own for the field's response): 3.2 min on 16 vCPUs (AMD EPYC).", "pydefect, finite-size charge corrections, 7 runs: 2 to 3 s each on 4 vCPUs (AMD EPYC), summing to 16 s.", "Its runs, timed or not, include those on the perfect crystal, and any on an element, but not those behind its hull of competing phases."]}}